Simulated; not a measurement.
{"formula": "BeS", "space_group": "F-43m", "property": "phonon-limited carrier mobility", "of": {"carriers": "electrons"}, "method": {"name": "Iterated Boltzmann equation with all phonons and electron–phonon matrix elements in PBEsol at the structure given, dipoles and quadrupoles included, on bands that our own script fitted to HSE06's, without spin–orbit coupling", "program": "ABINIT 10.8.3, and our DFT code for HSE06's bands", "known_error": "It leaves out defects, dopants and two-phonon scattering, and in our tests on ten mobilities it gave 0.7 to 3.2 times the measured value, and typically 1.7 times."}, "notes": ["The remaining notes are on the crystal's structure and ground state.", "The gap in r²SCAN is typically 20 to 30% too narrow, by our tests."], "caution": "Some of these results are doubtful; see the notes after them.", "values": {"drift_mobility_300K_cm2_per_V_s": 580, "weighted_mobility_300K_cm2_per_V_s": 430, "diffusion_coefficient_300K_cm2_per_s": 15, "momentum_relaxation_time_300K_fs": 120, "acoustic_branches_share_of_resistance_to_nearest_5_percent": 20, "conductivity_mass_300K_in_electron_masses": 0.37, "density_of_states_mass_of_all_valleys_300K_in_electron_masses": 0.82, "effective_density_of_states_300K_1e19_per_cm3": 1.9, "modelled_seebeck_coefficient_at_1e18_per_cm3_300K_microvolt_per_K": -420, "modelled_highest_power_factor_300K_microwatt_per_cm_K2": 49, "electronic_permittivity": 4.8, "static_permittivity": 6.8, "highest_phonon_energy_meV": 83}, "structure": {"cell": {"a": 4.869}, "sites": [["Be", "4a", 0, 0, 0], ["S", "4c", 0.25, 0.25, 0.25]], "relaxed_in": "r²SCAN", "starting_structure": "a measured one from the Crystallography Open Database"}, "ground_state": {"method": "r²SCAN", "program": "our DFT code", "energy_above_hull_meV_per_atom": 0, "magnetic_order": "none"}, "notes_on_the_results": {"notes": ["The electrons lie in three valleys at X.", "The permittivities are PBEsol's, with its gap widened by 1.13 eV, as much as HSE06 widens it between PBEsol's edges. 1/ε∞ − 1/ε₀, together with the polar phonons' energy, sets how strongly those of long wavelength scatter. At shorter wavelengths the scattering keeps more of PBEsol's own screening.", "The Seebeck coefficient and the power factor are from a model with these carriers alone, in which the conductivity is a power of the energy, fitted to the Boltzmann equation's solution. The power factor is the highest within the doping that the model covers, at about 2 × 10¹⁹ per cm³. The model leaves out scattering by dopants, screening by their carriers, and phonon drag. In our tests on 19 samples of seven crystals, within the doping that it covers, it gave 0.3 to 1.4 times the measured Seebeck coefficients, and typically 0.8 times. It gave 1.2 to 6 times four measured power factors. Whether a crystal with so wide a gap can be doped that far isn't calculated. With a third as many wavevectors the power factor is 18% higher.", "With PBEsol's own bands (conductivity mass 0.38 mₑ) and electronic permittivity (5.4), the mobility would be about the same. With a third as many wavevectors for the carriers, the mobility is 10% higher, so a finer mesh would probably lower it further."]}, "run_times": {"this_property": ["ABINIT, PBEsol search for band valleys with its ground state (2 atoms): 24 s on 32 vCPUs (AMD EPYC).", "ABINIT, PBEsol DFPT electron–phonon coupling with its ground state and iterative Boltzmann mobilities (2 atoms, 5×5×5 q-mesh, k-meshes up to 62×62×62 near the band edge): 6.1 min on 32 vCPUs (AMD EPYC)."]}}